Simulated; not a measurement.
{"formula": "K5HF4", "space_group": "C2/m", "property": "Bader charges", "method": {"name": "r²SCAN, with Bader's analysis of the density", "program": "our DFT code", "known_error": "In our tests on over 100 crystals, our DFT code's and VASP's mean charges of an element differed by 0.01 e in the median, and by about 0.3 e at most, in perchlorates, where our DFT code's match a calculation with all the electrons."}, "notes": ["A Bader charge is not an oxidation state: in a salt it's usually smaller, and in an alloy it also counts how the atoms share the space.", "Our own script averages the atoms' charges, and gives any maximum of the density on a bond between two like atoms of a non-metal or metalloid to those atoms.", "The remaining notes are on the crystal's structure and ground state.", "The gap in r²SCAN is typically 20 to 30% too narrow, by our tests."], "values": {"mean_charges_e": {"K": 0.85, "H": -0.76, "F": -0.87}, "mean_basin_volumes_Å3": {"K": 20.3, "H": 18.4, "F": 18.4}}, "structure": {"cell": {"a": 12.589, "b": 3.798, "c": 9.299, "beta": 119.52}, "sites": [["K", "2a", 0, 0, 0], ["K", "4i", 0.2017, 0, 0.8053], ["K", "4i", 0.3959, 0, 0.6046], ["H", "2c", 0, 0, 0.5], ["F", "4i", 0.201, 0, 0.2973], ["F", "4i", 0.4013, 0, 0.0992]], "relaxed_in": "r²SCAN", "starting_structure": "a calculated one from the Alexandria database"}, "ground_state": {"method": "r²SCAN", "program": "our DFT code", "energy_above_hull_meV_per_atom": 3, "magnetic_order": "none"}, "run_times": {"this_property": ["Our DFT code, r²SCAN single point with Bader charges (10 atoms, 200 k-points): 14 s on 4 vCPUs (Intel Xeon)."]}}